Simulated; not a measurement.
{"formula": "CaIrAl2", "space_group": "Pnma", "property": "electric field gradients and quadrupole couplings", "method": {"name": "r²SCAN", "program": "dft", "known_error": "These runs use's own PAW data, which differ from the ground state's."}, "notes": ["The gradients are for atoms at rest. Vzz is the tensor's principal value of largest size. A coupling is the size of eQVzz/h, for the isotope's tabulated quadrupole moment Q (Stone, IAEA, INDC(NDS)-0833, 2021).", "Spin–orbit coupling is left out, which can move the gradients at and beside Ir. In our tests it moved some heavy elements' by next to nothing, and Bi's in Bi₂Se₃ by over half."], "caution": "Some of these results are doubtful; see the notes after them.", "values": {"sites": {"Ca": {"Vzz_1e21_V_per_m2": 3.63, "asymmetry": 0.89, "isotope": "43Ca", "quadrupole_coupling_size_MHz": 3.58, "highest_NQR_line_MHz": 0.702}, "Ir": {"Vzz_1e21_V_per_m2": 16.7, "asymmetry": 0.42, "Vzz_axis": "at 74° to its shortest bond (to Al)", "isotope": "191Ir", "quadrupole_coupling_size_MHz": 330, "highest_NQR_line_MHz": 170}, "Al": {"Vzz_1e21_V_per_m2": 4.61, "asymmetry": 0.63, "isotope": "27Al", "quadrupole_coupling_size_MHz": 16.4, "highest_NQR_line_MHz": 4.6}}}, "structure": {"cell": {"a": 7.592, "b": 6.881, "c": 5.815}, "sites": [["Ca", "4c", 0.0375, 0.25, 0.1047], ["Ir", "4c", 0.3657, 0.25, 0.8555], ["Al", "8d", 0.1555, 0.0562, 0.596]], "relaxed_in": "r²SCAN", "starting_structure": "a guess, made by putting other elements into another crystal's structure, and relaxing or resizing it with learned potentials"}, "ground_state": {"method": "r²SCAN", "program": "dft", "energy_above_hull_meV_per_atom": 0, "magnetic_order": "none"}, "notes_on_the_results": {"notes": ["By Löwdin's projections in the DFT code, Ir's d orbitals hold 8.21 electrons, and dxy + dx²−y² − (dxz + dyz)/2 − dz² is −0.16, with z along the axis of Vzz. These counts move charge from anions to cations, so they compare only between sites with like neighbours, and to about 0.03 electron. A positive imbalance makes Vzz more positive, but uneven p orbitals, which aren't counted, often outweigh it.", "The gradient at Ir is less sure than the known error says.", "At Ca and Al, a coarser mesh of k-points may change the gradient by up to a quarter, or by 0.04 × 10²¹ V/m² where it is small.", "Where the asymmetry is near 1, Vzz's sign and axis say little.", "The remaining notes are on the crystal's structure and ground state.", "Learned potentials relaxed some other structures of this formula and put them higher, and DFT didn't calculate them, so one may still be lower."]}, "run_times": {"this_property": ["r²SCAN single point with electric field gradients (16 atoms, 630 k-points): 1.8 min on 4 vCPUs (Intel Xeon).", "r²SCAN single point with electric field gradients on a coarser k-mesh as a check (16 atoms, 300 k-points): 33 s on 4 vCPUs (Intel Xeon).", "r²SCAN single point (16 atoms, 300 k-points): 13 s on 16 vCPUs (AMD EPYC).", "Together these used 13 vCPU-minutes."]}}